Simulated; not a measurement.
{"formula": "Tl2ReF6", "space_group": "P-3m1", "property": "electric field gradients and quadrupole couplings", "method": {"name": "r²SCAN", "program": "dft", "known_error": "In our tests on 74 crystals, none a known magnet or with a U, 83 quadrupole couplings lay typically 10% from the measured ones, but small ones can be far off, and in four salts with nearly degenerate d orbitals Fe's Mössbauer splittings were mostly 1.6 to 3 times too large."}, "notes": ["The gradients are for atoms at rest. Vzz is the tensor's principal value of largest size. A coupling is the size of eQVzz/h, for the isotope's tabulated quadrupole moment Q (Stone, IAEA, INDC(NDS)-0833, 2021). The gradients are calculated with harder PAW data than usual, which can change the gradients at elements other than Re by about a tenth.", "Spin–orbit coupling is left out, which can move the gradients at and beside Tl and Re. In our tests it moved some heavy elements' by next to nothing, and Bi's in Bi₂Se₃ by over half.", "The gradients are those of the magnetic state, whose order, uneven filling of the orbitals or slight distortion can give a site a gradient or an asymmetry that the structure's symmetry forbids. Where it makes a site's atoms differ, the largest is given. An NQR line leaves out the hyperfine field of that order, which would split it.", "The remaining notes are on the crystal's structure and ground state.", "With spin–orbit coupling a gap in r²SCAN is usually too narrow, so it needn't be nearer the real one than the gap without.", "The magnetic orders were compared without spin–orbit coupling, which is strong on Re, and can change which is lowest.", "r²SCAN can choose the wrong magnetic order, or give one to a crystal that really has none."], "caution": "The crystal's structure or ground state is in some doubt; see the notes after the results.", "values": {"sites": {"Tl": {"Vzz_1e21_V_per_m2": -0.039, "asymmetry": 0.22}, "Re": {"Vzz_1e21_V_per_m2": 6.03, "asymmetry": 0.0, "Vzz_axis": "along c", "isotope": "187Re", "quadrupole_coupling_size_MHz": 283, "highest_NQR_line_MHz": 84.9}, "F": {"Vzz_1e21_V_per_m2": 10.5, "asymmetry": 0.12}}}, "structure": {"cell": {"a": 6.037, "c": 4.738}, "sites": [["Tl", "2d", "1/3", "2/3", 0.3005], ["Re", "1a", 0, 0, 0], ["F", "6i", 0.1579, 0.8421, 0.7755]], "relaxed_in": "r²SCAN", "starting_structure": "a calculated one, made by putting other elements into a structure from the Materials Project or the Crystallography Open Database and relaxing it with the learned potential PET-OMat"}, "ground_state": {"method": "r²SCAN", "program": "dft", "energy_above_hull_meV_per_atom": 0, "magnetic_order": "antiferromagnetic"}, "notes_on_the_results": {"notes": ["By Löwdin's projections, Re's d orbitals hold 4.70 electrons, and dxy + dx²−y² − (dxz + dyz)/2 − dz² is −0.06, with z along the axis of Vzz. These counts move charge from anions to cations, so they compare only between sites with like neighbours, and to about 0.03 electron. A positive imbalance makes Vzz more positive, but uneven p orbitals, which aren't counted, often outweigh it.", "The remaining notes are on the crystal's structure and ground state.", "Without a U, the gap in r²SCAN of a compound with moments on an open d shell can be several times too narrow."]}, "run_times": {"this_property": ["r²SCAN single point with electric field gradients (18 atoms, 144 k-points, spin-polarised, 800 eV cutoff): 84 s on 16 vCPUs (Intel Xeon).", "r²SCAN single point (18 atoms, 144 k-points, spin-polarised): 33 s on 16 vCPUs (AMD EPYC).", "Together these used 31 vCPU-minutes."]}}